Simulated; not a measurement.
{"material": "amorphous SiO₂/largely crystalline HfO₂ with an oxide layer of 75% Ba and 25% Eu", "family": "dipole layers between amorphous silica and largely crystalline hafnia", "design": {"dopant": "Eu", "codopant": "Ba", "share": 75}, "added_cations_1e14_per_cm2": {"Ba": 5.44, "Eu": 1.81}, "method": "Learned potentials made this structure. NEP89 quenched the two films, and PET-MAD relaxed them, and then, with every mass set to 25 u, melted the middle of the stack at 5000 K, held it at 3200 K for 4.5 ps, cooled it to 1400 K in 9 ps and then to 100 K, and relaxed it. r²SCAN in VASP at 420 eV (PAW, Γ point, dipole correction) then relaxed it for up to 12 steps, towards 0.12 eV/Å. Atoms tagged 0 stayed where the potentials put them, and those tagged 2 moved as one body. A threshold shift is the vacuum step of a blank, which is the same stack with a layer of HfO₂, less this stack's. The learned potential is poor for open 4f shells, so it melted Y in place of Eu, and only the DFT relaxation tells the two apart. There Eu is trivalent, with its 4f electrons held in the core, so their levels are left out of the gap. Our DFT code has no PAW file of Eu, Gd or Yb with 4f in the core, so VASP calculated these cells. The undoped ones are our DFT code's.", "check_against_measurements": "This method missed its check: for six elements, differences between mean shifts were 0.32 V off, where 0.25 was allowed and predicting no change gives 0.44. That supports a large change's direction, and not its size. The other quantities are unchecked. No measured shift was compared for Ba. No measured shift was compared for Eu.", "limits": "There is no silicon channel, gate metal or fixed charge, and the layer was put at the interface by hand. The potentials have no explicit long-range electrostatics. PET-MAD's energies favour large dipoles more than r²SCAN's do, so it probably exaggerates differences between layers. The slab's free faces can set its gap. The melt's height is fixed by an assumed volume for each oxide, which the added thickness mostly repeats.", "note": "This is one small glass. Its step scatters from glass to glass by 0.6 to 1.2 V, depending on the layer, so only the mean of many is a prediction. A state's shares are of its weight inside VASP's PAW spheres, and another division would give other shares.", "zero_of_the_shifts": "The blank only adds HfO₂ to HfO₂, which should shift nothing, yet its vacuum step lies 0.26 ± 0.05 V from that of the stack with no layer, for an unknown cause. So the zero of these shifts is unsure by about that much, and those from the blank were mostly more negative than the measured ones.", "threshold_shift_of_all_cells_V": {"mean": -1.198, "standard_error": 0.086, "cells": 127, "mean_from_the_stack_with_no_layer": -0.934}, "r2SCAN": {"vacuum_step_hafnia_less_silica_eV": -0.904, "slab_gap_eV": 3.443, "highest_filled_state_shares": {"O": 0.9, "Si": 0.0, "Hf": 0.02, "Ba": 0.07, "Eu": 0.02}, "lowest_empty_state_shares": {"O": 0.14, "Si": 0.0, "Hf": 0.85, "Ba": 0.0, "Eu": 0.0}, "threshold_shift_V": -0.616, "largest_force_left_eV_per_angstrom": 0.214, "dopants": {"Ba": {"effective_coordination_number": 4.98, "oxygen_bond_angstrom": 2.693, "share_of_its_oxygens_on_Si": 0.48, "share_of_its_oxygens_on_Hf": 0.59}, "Eu": {"effective_coordination_number": 5.43, "oxygen_bond_angstrom": 2.346, "share_of_its_oxygens_on_Si": 0.5, "share_of_its_oxygens_on_Hf": 0.4}}, "Si_O_Si_bridges": 42, "oxygens_on_one_Si": 12, "O_O_bonds": 0}, "structure_from_the_learned_potentials": {"cell_angstrom": [10.5, 10.5, 30.0], "elements": "O Si O Si O O O Si O O Si Si O O Si Si O Si O Si O O O O O O Si O O Si Si O Si O O O O O O O O O Si O Si Si Si Si O O O O O O O O Si Si O O O O Si Si O O Si O O O O Si O O Hf O Hf O O O O O O O Hf Hf O Hf O O O O O O O O O O O Hf O Hf O O O Hf Hf O Hf O Hf O O O O Hf O O O O O Hf Hf Hf O Hf O Hf O O O O O Hf Hf O Hf Hf Hf O Hf O Hf O Ba O Eu Ba O O Eu O Ba O O O O O Ba Ba Ba", "tags": "10011010111001110001011000111001110010000001100101111000100010110011111012112111111111122212211122222221211122212221212122211111222121122221112211111111111111111", "positions_angstrom": [[0.003, 9.19, 14.914], [8.084, 5.656, 6.769], [2.458, 1.23, 7.965], [1.52, 2.185, 11.278], [4.018, 6.262, 10.144], [4.621, 7.228, 5.674], [2.239, 3.005, 10.066], [8.967, 0.831, 7.353], [3.748, 7.609, 12.523], [6.081, 7.838, 10.567], [3.778, 3.636, 12.794], [7.81, 8.662, 6.97], [7.625, 8.585, 8.603], [1.307, 9.691, 17.189], [3.183, 6.492, 11.548], [6.632, 9.153, 9.758], [8.011, 5.58, 8.397], [2.859, 3.557, 5.936], [8.404, 7.239, 6.442], [1.327, 8.854, 15.741], [5.014, 1.647, 7.412], [8.696, 0.923, 12.943], [0.027, 2.597, 11.676], [6.356, 9.006, 6.338], [0.539, 3.223, 8.133], [4.599, 8.04, 8.137], [6.267, 3.471, 10.835], [9.454, 4.379, 10.283], [8.329, 6.644, 10.798], [5.016, 5.669, 6.088], [3.93, 6.607, 8.564], [7.207, 10.143, 10.928], [1.241, 7.367, 9.41], [2.625, 2.374, 12.49], [9.648, 1.973, 6.404], [4.716, 5.544, 7.666], [1.348, 0.648, 10.68], [10.43, 6.488, 9.121], [6.643, 5.344, 6.004], [5.637, 10.237, 8.927], [2.336, 6.854, 8.321], [2.965, 3.714, 7.547], [6.07, 1.26, 8.559], [7.648, 3.116, 11.666], [6.704, 6.401, 11.141], [10.417, 3.417, 6.615], [4.815, 8.59, 6.608], [8.418, 10.104, 12.087], [9.85, 0.458, 8.648], [9.713, 9.702, 11.081], [2.744, 9.346, 15.076], [4.436, 3.689, 14.237], [1.446, 7.272, 16.075], [3.967, 4.629, 5.341], [7.546, 1.38, 7.911], [0.984, 8.976, 9.213], [3.888, 10.302, 15.885], [3.644, 0.997, 6.823], [3.87, 9.921, 6.393], [9.304, 4.615, 6.384], [6.355, 5.003, 10.321], [1.226, 3.705, 5.632], [9.061, 5.784, 9.608], [9.25, 3.6, 11.691], [8.76, 9.914, 6.565], [3.258, 1.998, 5.576], [0.177, 10.234, 9.881], [8.103, 8.979, 13.209], [6.026, 2.38, 9.691], [1.696, 7.013, 10.956], [5.013, 3.221, 11.805], [2.073, 2.758, 8.5], [1.328, 4.576, 17.348], [3.167, 9.123, 22.837], [1.147, 4.217, 19.337], [1.501, 8.075, 21.009], [1.415, 8.009, 23.123], [7.88, 5.986, 15.035], [2.549, 2.445, 18.729], [8.457, 7.651, 20.962], [8.295, 10.233, 17.27], [8.367, 2.678, 21.014], [7.66, 2.382, 15.53], [6.838, 2.122, 18.594], [3.079, 1.445, 20.402], [4.982, 8.788, 19.006], [0.915, 0.365, 19.47], [10.166, 0.096, 24.226], [8.414, 4.194, 24.652], [4.913, 4.193, 24.659], [4.583, 9.497, 17.111], [8.417, 1.388, 24.601], [1.417, 9.448, 24.649], [4.944, 0.039, 14.706], [4.75, 7.58, 20.778], [8.616, 0.243, 20.265], [10.165, 9.124, 22.836], [8.414, 9.446, 24.651], [4.915, 6.636, 24.602], [3.167, 5.343, 24.228], [10.162, 1.346, 22.641], [3.167, 0.093, 24.228], [1.412, 6.637, 24.594], [3.346, 10.105, 19.729], [1.411, 1.389, 24.598], [10.051, 1.568, 20.525], [10.247, 6.786, 20.532], [3.24, 7.742, 18.629], [6.665, 0.094, 24.228], [3.168, 3.874, 22.837], [8.414, 2.758, 23.126], [10.23, 1.604, 16.325], [6.661, 3.874, 22.838], [3.167, 1.347, 22.646], [4.916, 9.444, 24.655], [2.955, 6.527, 20.485], [6.66, 6.597, 22.646], [8.0, 4.339, 17.551], [6.663, 9.125, 22.836], [4.886, 2.256, 20.856], [10.165, 6.596, 22.641], [8.414, 8.009, 23.125], [6.664, 5.342, 24.23], [8.414, 2.518, 17.387], [1.385, 2.562, 21.003], [8.133, 9.254, 18.952], [4.284, 5.755, 16.456], [1.255, 1.296, 17.525], [1.418, 4.195, 24.651], [3.166, 6.597, 22.644], [4.919, 1.387, 24.604], [9.991, 8.417, 19.029], [8.416, 6.635, 24.595], [1.52, 8.904, 19.098], [2.626, 6.112, 17.344], [10.166, 3.872, 22.836], [4.915, 8.007, 23.127], [1.417, 2.758, 23.124], [10.166, 5.343, 24.225], [1.204, 6.7, 18.943], [6.772, 1.427, 20.422], [10.262, 2.586, 18.756], [4.914, 2.756, 23.128], [6.664, 1.348, 22.644], [3.91, 10.135, 12.508], [1.395, 5.336, 21.048], [7.363, 4.215, 14.103], [6.921, 5.604, 20.13], [6.248, 10.108, 19.809], [3.272, 5.051, 19.184], [8.838, 0.289, 15.068], [3.053, 5.018, 12.268], [9.692, 7.056, 13.256], [6.726, 7.834, 18.505], [3.016, 1.105, 16.414], [9.698, 5.152, 19.625], [9.28, 4.458, 13.038], [6.484, 6.047, 12.675], [9.436, 6.24, 17.039], [4.727, 3.185, 16.782], [5.567, 7.333, 14.813]]}, "structure_after_r2SCAN": {"cell_angstrom": [10.5, 10.5, 30.0], "elements": "O Si O Si O O O Si O O Si Si O O Si Si O Si O Si O O O O O O Si O O Si Si O Si O O O O O O O O O Si O Si Si Si Si O O O O O O O O Si Si O O O O Si Si O O Si O O O O Si O O Hf O Hf O O O O O O O Hf Hf O Hf O O O O O O O O O O O Hf O Hf O O O Hf Hf O Hf O Hf O O O O Hf O O O O O Hf Hf Hf O Hf O Hf O O O O O Hf Hf O Hf Hf Hf O Hf O Hf O Ba O Eu Ba O O Eu O Ba O O O O O Ba Ba Ba", "tags": "10011010111001110001011000111001110010000001100101111000100010110011111012112111111111122212211122222221211122212221212122211111222121122221112211111111111111111", "positions_angstrom": [[-0.19, 9.234, 14.642], [8.084, 5.656, 6.769], [2.458, 1.23, 7.965], [1.471, 2.225, 11.309], [4.011, 6.274, 10.143], [4.621, 7.228, 5.674], [2.223, 2.981, 10.069], [8.967, 0.831, 7.353], [3.723, 7.69, 12.465], [6.024, 7.884, 10.535], [3.749, 3.678, 12.751], [7.81, 8.662, 6.97], [7.625, 8.585, 8.603], [1.106, 9.857, 16.867], [3.163, 6.528, 11.542], [6.62, 9.16, 9.725], [8.011, 5.58, 8.397], [2.859, 3.557, 5.936], [8.404, 7.239, 6.442], [1.174, 9.011, 15.426], [5.014, 1.647, 7.412], [8.742, 1.011, 12.705], [0.027, 2.721, 11.744], [6.356, 9.006, 6.338], [0.539, 3.223, 8.133], [4.599, 8.04, 8.137], [6.226, 3.502, 10.804], [9.435, 4.451, 10.378], [8.244, 6.694, 10.75], [5.016, 5.669, 6.088], [3.93, 6.607, 8.564], [7.201, 10.221, 10.806], [1.237, 7.368, 9.402], [2.6, 2.415, 12.498], [9.648, 1.973, 6.404], [4.716, 5.544, 7.666], [1.26, 0.68, 10.711], [10.43, 6.488, 9.121], [6.643, 5.344, 6.004], [5.637, 10.237, 8.927], [2.336, 6.854, 8.321], [2.965, 3.714, 7.547], [6.07, 1.26, 8.559], [7.588, 3.165, 11.642], [6.613, 6.416, 11.081], [10.417, 3.417, 6.615], [4.815, 8.59, 6.608], [8.386, 10.165, 11.951], [9.85, 0.458, 8.648], [9.674, 9.615, 11.02], [2.531, 9.577, 14.719], [4.456, 3.75, 14.168], [1.369, 7.441, 15.78], [3.967, 4.629, 5.341], [7.546, 1.38, 7.911], [0.984, 8.976, 9.213], [3.667, 10.506, 15.546], [3.644, 0.997, 6.823], [3.87, 9.921, 6.393], [9.304, 4.615, 6.384], [6.317, 5.02, 10.24], [1.226, 3.705, 5.632], [9.044, 5.806, 9.624], [9.178, 3.635, 11.776], [8.76, 9.914, 6.565], [3.258, 1.998, 5.576], [0.16, 10.224, 9.875], [7.9, 9.12, 13.093], [6.005, 2.371, 9.686], [1.68, 7.026, 10.944], [4.92, 3.271, 11.702], [2.073, 2.758, 8.5], [1.165, 4.744, 17.028], [2.844, 9.345, 22.464], [0.876, 4.392, 18.984], [1.185, 8.263, 20.66], [1.092, 8.231, 22.75], [7.762, 6.466, 14.823], [2.271, 2.628, 18.426], [8.153, 7.874, 20.592], [8.039, 10.413, 17.121], [8.089, 2.891, 20.668], [7.377, 2.187, 15.272], [6.636, 2.507, 18.313], [2.78, 1.634, 20.09], [4.68, 9.017, 18.687], [0.604, 0.534, 19.132], [9.842, 0.318, 23.852], [8.091, 4.415, 24.278], [4.59, 4.415, 24.286], [4.321, 9.675, 16.786], [8.094, 1.609, 24.227], [1.094, 9.669, 24.276], [4.768, 0.234, 14.41], [4.436, 7.815, 20.465], [8.294, 0.438, 20.018], [9.841, 9.345, 22.463], [8.091, 9.667, 24.278], [4.591, 6.858, 24.229], [2.843, 5.565, 23.854], [9.839, 1.568, 22.268], [2.844, 0.314, 23.855], [1.089, 6.859, 24.221], [3.043, 10.317, 19.384], [1.088, 1.611, 24.225], [9.75, 1.76, 20.171], [9.952, 6.945, 20.163], [2.962, 7.934, 18.324], [6.342, 0.316, 23.855], [2.844, 4.095, 22.464], [8.09, 2.98, 22.752], [9.995, 1.7, 16.055], [6.338, 4.096, 22.465], [2.844, 1.568, 22.272], [4.592, 9.666, 24.282], [2.65, 6.725, 20.159], [6.336, 6.819, 22.273], [7.917, 4.39, 16.564], [6.339, 9.347, 22.462], [4.582, 2.458, 20.49], [9.842, 6.817, 22.268], [8.091, 8.231, 22.752], [6.34, 5.564, 23.856], [8.216, 2.568, 16.989], [1.072, 2.759, 20.652], [7.839, 9.399, 18.762], [4.149, 5.905, 16.233], [1.032, 1.449, 17.214], [1.095, 4.417, 24.278], [2.843, 6.818, 22.271], [4.595, 1.609, 24.231], [9.72, 8.56, 18.701], [8.093, 6.856, 24.222], [1.224, 9.082, 18.765], [2.478, 6.273, 17.057], [9.843, 4.093, 22.463], [4.592, 8.228, 22.754], [1.094, 2.979, 22.751], [9.843, 5.565, 23.852], [0.958, 6.843, 18.617], [6.495, 1.662, 20.079], [10.006, 2.785, 18.424], [4.591, 2.978, 22.755], [6.34, 1.57, 22.271], [3.966, 10.228, 12.165], [1.067, 5.525, 20.689], [7.2, 4.42, 14.259], [6.551, 5.866, 19.856], [5.939, 10.376, 19.419], [3.051, 5.244, 18.907], [8.551, 0.263, 14.824], [3.003, 5.061, 12.255], [9.563, 7.156, 13.099], [6.404, 8.029, 18.252], [2.79, 1.292, 16.114], [9.358, 5.359, 19.208], [9.15, 4.5, 13.124], [6.312, 6.07, 12.593], [9.342, 6.446, 16.702], [4.48, 3.305, 16.674], [5.48, 7.616, 14.646]]}, "run_times": ["melt and quench of 2 cells with the learned potential PET-MAD, 64 runs (161 atoms): 1,944 to 5,264 s each on 4 vCPUs (AMD EPYC, Intel Xeon).", "r²SCAN relaxation in VASP, 128 runs (161 atoms): 1,142 to 6,429 s each on 16 vCPUs (AMD EPYC, Intel Xeon).", "HSE06 single point in VASP, 4 runs (161 atoms): 1,401 to 2,580 s each on 16 vCPUs (AMD EPYC)."]}